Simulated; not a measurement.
{"title": "Ordered monolayers of R–COOH (R = benzyl) on bare monoclinic WO₃(001)", "method": "Plane-wave PAW DFT in VASP 6.6.1, at 0 K with no vibrations. rev-vdW-DF2 relaxed the structures, and r²SCAN+rVV10, optB88-vdW and BEEF-vdW are single points on those. The three vdW-DFs use VASP's recommended PAW datasets at 500 eV, and r²SCAN+rVV10 harder ones at 600 eV. The single points have real-space projectors, a dipole correction and on a metal a finer mesh of k-points than the relaxations. Smearing is Gaussian, of 0.15 eV on a metal and otherwise 0.03, and energies are extrapolated to none. At each density, rigid molecules with extended chains were packed from random starts, the learned potential PET-MAD-S with D3 relaxed and varied the best of those, and DFT relaxed the lowest few. The free molecule is the lowest of up to four conformers, with its chain extended. A second search on the potential began from the lowest arrangements of the heads and their protons that it had found with ethyl tails.", "known_errors": "This kind of calculation missed our marks against measured monolayers, each of which was compared at its measured density, or else at the one with the lowest energy per molecule. For 33 layers the change of work function was off by 0.5 to 0.6 eV (69 to 87%, by the functional), mostly too negative, which is about as poor as guessing one value. Only 8 of those were measured from a clean face, and there rev-vdW-DF2 was off by 0.4 eV (56%). The tilts of 22 were off by 23° (109%), mostly too large. The thicknesses of 13 were off by 18%, and the densities of 18 by 19%, both mostly too small. The energies are unchecked. A second, harder search of 55 random layers found a packing over 0.1 eV lower for 3 of them, by up to 0.3 eV (16%). It moved their changes of work function, which depend strongly on the packing, by about 0.14 eV (12%) on average, and by up to 1.6 eV. Finer k-points moved 16 layers' energies by at most 0.02 eV (0.3% on average). The layer is a perfect crystal with at most three molecules in its cell, on a flat face. So small a cell can space the heads unevenly, which overstates a layer's crowding. A real layer has disordered chains, domains and pinholes, and may rebuild the face, as thiolates do on Cu, Ag and Au by binding adatoms. The search started from the stated form of the head, with acidic protons free to move, so another form may be lower. No barrier to forming the layer, or to its falling apart, was calculated. The energies leave out the entropy that a gas loses on binding, and any solvent, so they don't by themselves say which density forms. ", "face": {"name": "bare monoclinic WO₃(001)", "made": "The slab was cut from the bulk crystal, with 4 layers of octahedra, of which the lowest 2 are held. Half of the outer W keep their upright O. Its back is bare and relaxed. It keeps the lattice constants of r²SCAN+rVV10, and was relaxed again in each layer's own cell.", "caveat": "The crystal's relaxed lattice is up to 2.5% from the measured one (Acta Cryst. B 25, 1420), and the slab's W planes lie 3 to 4% further apart than in that relaxed crystal."}, "molecule": {"formula": "C₈H₈O₂", "smiles": "OC(=O)Cc1ccccc1", "R": "benzyl"}, "equation": "R–COOH → RCOO* + H*", "notation": "* marks what is on the face, and a negative energy is downhill from the clean face and the gas. The H* is on one of the face's anions. A tilt is from the face's normal, and the thickness runs from the clean face's highest atom to each molecule's highest, both other than H, and is averaged over the cell's molecules. The change of work function is that of the vacuum level over the face, against that under the slab. It leaves out band bending.", "layers": [{"molecules_per_nm²": 3.69, "area_per_molecule_Å²": 27.1, "molecules_in_the_cell": 2, "k_points": "2×2", "energy_of_the_equation_per_molecule_eV": {"rev-vdW-DF2": -1.63, "r²SCAN+rVV10": -1.78, "optB88-vdW": -1.9, "BEEF-vdW": -1.16}, "energy_per_area_in_rev-vdW-DF2_eV_per_nm²": -6.0, "change_of_work_function_eV": {"rev-vdW-DF2": -2.08, "r²SCAN+rVV10": -2.12, "optB88-vdW": -2.09, "BEEF-vdW": -2.07}, "tilt_of_each_tail_degrees": [47, 21], "thickness_Å": 5.4, "each_molecule's_bonds_to_the_face_Å": ["O–W 2.27", "O–W 2.23"], "packings_relaxed_with_the_potential": 448, "DFT's_other_packings_above_it_eV_per_molecule": [0.04, 0.06, 0.2], "doubts": ["Some of these results are doubtful; see the notes after them."], "notes_on_the_results": {"doubts": ["Protons moved as it relaxed. In each cell the molecules have given none to the face, where by the equation they give 2. The values are of the relaxed structure."]}}, {"molecules_per_nm²": 1.84, "area_per_molecule_Å²": 54.2, "molecules_in_the_cell": 1, "k_points": "2×2", "energy_of_the_equation_per_molecule_eV": {"rev-vdW-DF2": -1.57, "r²SCAN+rVV10": -1.72, "optB88-vdW": -1.83, "BEEF-vdW": -1.08}, "energy_per_area_in_rev-vdW-DF2_eV_per_nm²": -2.9, "change_of_work_function_eV": {"rev-vdW-DF2": -1.28, "r²SCAN+rVV10": -1.29, "optB88-vdW": -1.28, "BEEF-vdW": -1.27}, "tilt_of_each_tail_degrees": [75], "thickness_Å": 3.4, "each_molecule's_bonds_to_the_face_Å": ["O–W 2.21"], "packings_relaxed_with_the_potential": 237, "DFT's_other_packings_above_it_eV_per_molecule": [0.01, 0.01], "doubts": ["Some of these results are doubtful; see the notes after them."], "notes_on_the_results": {"doubts": ["Protons moved as it relaxed. In each cell the molecules have given none to the face, where by the equation they give 1. The values are of the relaxed structure."]}}], "between_the_densities": {"molecules_per_nm²_with_the_lowest_energy_per_molecule": {"rev-vdW-DF2": 3.69, "r²SCAN+rVV10": 3.69, "optB88-vdW": 3.69, "BEEF-vdW": 3.69}, "one_density_is_within_0.05_eV_of_the_lowest_in_every_method": true, "energy_of_each_added_molecule_eV": {"from 1.84 to 3.69 per nm²": {"rev-vdW-DF2": -1.7, "r²SCAN+rVV10": -1.8, "optB88-vdW": -2.0, "BEEF-vdW": -1.2}}, "note": "An added molecule's energy is a small difference between two layers, which magnifies their errors several times."}, "structure_of_one_layer": {"molecules_per_nm²": 3.69, "cell_Å": [[5.187, 5.208, 0.0], [-5.229, 5.208, 0.0], [0.0, 0.0, 42.0]], "atoms_Å": ["O -0.80 6.32 1.00 held", "O -1.10 1.44 1.01 held", "O 2.88 4.85 2.70 held", "O -2.56 7.49 2.78 held", "O -4.86 5.13 2.78 held", "W 4.05 6.33 2.66 held", "W -1.08 6.26 2.66 held", "O -2.29 4.81 2.75 held", "O 0.05 7.77 3.19 held", "W -3.74 3.76 3.41 held", "W 1.56 3.66 3.41 held", "O 0.37 5.11 3.17 held", "O 2.63 7.51 3.17 held", "O 0.11 2.53 3.24 held", "O 4.07 5.95 4.96 held", "O -1.42 6.23 4.98 held", "O 1.92 3.69 5.10 held", "O -3.69 4.07 5.10 held", "O 0.40 7.39 6.67 held", "O -2.21 2.54 6.73 held", "O 0.05 4.71 6.72 held", "W -1.01 6.20 6.66 held", "W -1.07 1.10 6.66 held", "O 0.46 2.13 6.73 held", "O 2.63 5.15 7.22 held", "W 1.60 3.62 7.29 held", "W -3.71 3.69 7.29 held", "O -0.02 9.96 7.22 held", "O -2.19 7.70 7.23 held", "O -2.53 5.11 7.28 held", "O -0.68 6.24 8.86 held", "O -0.98 1.37 8.87 held", "O 1.52 8.45 9.00", "O 1.19 3.58 9.01", "O 3.12 4.65 10.54", "O -2.56 7.26 10.62", "O -4.63 5.12 10.62", "W 4.24 6.14 10.59", "W -1.03 6.19 10.59", "O -2.03 4.61 10.64", "O 0.03 7.74 11.12", "W 1.61 8.75 11.17", "W 1.58 3.60 11.16", "O 0.54 5.15 11.13", "O 2.69 7.23 11.15", "O 0.09 2.48 11.21", "O 4.27 5.72 12.76", "O -1.35 6.12 12.77", "O 2.03 3.58 12.87", "O -3.55 3.93 12.89", "O 0.59 7.20 14.46", "O -1.96 2.43 14.50", "O 0.15 4.54 14.50", "W -0.91 6.11 14.49", "W 4.33 6.11 14.48", "O 0.68 1.93 14.53", "O 2.75 5.09 15.04", "W 1.71 3.53 15.06", "W 1.71 8.69 15.09", "O 0.09 9.76 15.13", "O -1.98 7.64 15.03", "O -2.40 5.02 15.13", "O 1.73 8.26 16.77", "O 1.32 3.48 16.77", "O 4.43 4.56 17.71", "C 4.31 5.88 17.74", "O 4.33 6.58 16.70", "C 4.21 6.52 19.09", "C 3.37 5.78 20.11", "C 2.02 5.50 19.84", "C 1.22 4.89 20.80", "C 1.75 4.57 22.06", "C 3.09 4.85 22.33", "C 3.90 5.45 21.36", "H 3.84 7.54 18.94", "H 5.25 6.61 19.46", "H 1.61 5.77 18.86", "H 0.17 4.67 20.58", "H 1.12 4.09 22.81", "H 3.51 4.60 23.31", "H 4.94 5.67 21.58", "O -0.47 6.10 16.67", "C -1.04 5.55 17.65", "O -0.61 4.43 18.15", "C -2.28 6.14 18.28", "C -2.55 5.67 19.69", "C -3.06 4.38 19.93", "C -3.21 3.92 21.24", "C -2.88 4.74 22.32", "C -2.40 6.04 22.08", "C -2.24 6.50 20.77", "H -3.10 5.87 17.59", "H -2.19 7.24 18.22", "H -3.33 3.74 19.08", "H -3.60 2.91 21.41", "H -2.99 4.38 23.34", "H -2.15 6.69 22.92", "H -1.86 7.51 20.59", "H -0.59 9.49 16.77", "H 0.19 4.05 17.60"]}, "run_times": ["rev-vdW-DF2 relaxation of a molecule in VASP, with the learned potential PET-MAD-S choosing the steps, 2 runs (18 atoms): 328 to 359 s each on 32 vCPUs (AMD EPYC).", "single points of a molecule in VASP, in rev-vdW-DF2, optB88-vdW, BEEF-vdW (18 atoms): 261 s on 32 vCPUs (Intel Xeon).", "single points of a molecule in VASP, in r²SCAN+rVV10 (18 atoms): 386 s on 32 vCPUs (AMD EPYC).", "search over packings with the learned potential PET-MAD-S and D3, 6 runs (86 to 100 atoms): 781 to 2,343 s each on 32 vCPUs (AMD EPYC, Intel Xeon).", "rev-vdW-DF2 relaxation in VASP, with the learned potential PET-MAD-S choosing the steps, 10 runs (64 to 100 atoms): 776 to 6,819 s each on 32 vCPUs (AMD EPYC, Intel Xeon).", "single points in VASP, in rev-vdW-DF2, optB88-vdW, BEEF-vdW, 3 runs (64 to 100 atoms): 479 to 1,199 s each on 32 vCPUs (AMD EPYC, Intel Xeon).", "single points in VASP, in r²SCAN+rVV10, 3 runs (64 to 100 atoms): 677 to 1,239 s each on 32 vCPUs (AMD EPYC, Intel Xeon).", "single points in VASP, in rev-vdW-DF2, with spin, 2 runs (82 to 100 atoms): 462 to 604 s each on 32 vCPUs (AMD EPYC).", "search over packings with the learned potential PET-MAD-S and D3, 6 runs (75 to 82 atoms): 401 to 844 s each on 16 vCPUs (AMD EPYC, Intel Xeon)."]}